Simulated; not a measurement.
{"formula": "CuBO2", "space_group": "I-42d", "property": "second-order optical susceptibility", "method": {"name": "r²SCAN perturbation theory to third order, for the electrons at low frequency with the ions held", "program": "The DFT code, with our own scripts for the figures over directions", "known_error": "In our tests on CdTe, ZnGeP₂, GaAs and ZnO, whose gaps in r²SCAN are under 1.5 eV, the largest entries were 1.2, 1.2, 1.35 and 3.2 times those measured with infrared light (ZnO's by Zu et al., arXiv:2304.14532), and a smaller entry was far rougher."}, "notes": ["The response has local fields but no excitons, and keeps r²SCAN's own gap, which is about 1.1 eV on its k-mesh, though a mesh can miss the band edges.", "d is half of χ⁽²⁾, in Voigt's notation with x, y and z along a, b and c. Symmetry, and Kleinman's at low frequency, gives the entries that aren't listed, and all change sign in the inverted crystal.", "A powder's d is Kurtz and Perry's root mean square over orientations, which ignores phase matching. The largest d is a size, without its sign.", "Miller's ratio is the powder's d over the cube of the mean linear susceptibility.", "Copper's filled 3d levels lie too high in r²SCAN, which often makes the gap far too narrow, so the electrons' response may be several times too large.", "The remaining notes are on the crystal's structure and ground state.", "r²SCAN binds monovalent Cu in oxides too weakly against divalent Cu and the metal, by about 0.1 eV for each Cu atom in our test against measurement. So it makes Cu₂O unstable against CuO and Cu, though the real one is stable.", "r²SCAN puts Cu's and Ag's filled d levels too high, so such a compound's gap is typically 0.8 to 1.5 eV too narrow, and can close."], "structure": {"cell": {"a": 4.326, "c": 6.856}, "sites": [["Cu", "4a", 0, 0, 0], ["B", "4b", 0, 0, 0.5], ["O", "8d", 0.3694, 0.25, 0.125]], "relaxed_in": "r²SCAN", "starting_structure": "a guess, made by putting other elements into a known structure and scaling its cell"}, "values": {"powder_d_pm_per_V": 1.67, "largest_d_with_pump_and_harmonic_polarised_alike_pm_per_V": 2.28, "light_polarised_for_that_d": "at θ = 55° from z and φ = 45° from x", "d_pm_per_V": {"d14": -1.97}, "refractive_indices_for_light_polarised": {"across c": 2.074, "along c": 2.087}, "miller_ratio_pm_per_V": 0.046}, "ground_state": {"method": "r²SCAN", "program": "dft", "energy_above_hull_meV_per_atom": 232, "magnetic_order": "none"}, "run_times": {"this_property": ["r²SCAN DFPT Raman tensors and χ⁽²⁾ with their ground state (8 atoms, 6×6×6 k-mesh, 8×8×8 k-mesh for the density and further k-points of its own for the field's response): 57 s on 16 vCPUs (AMD EPYC)."]}}